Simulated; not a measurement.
{"formula": "HgNiGe2O6", "space_group": "C2/c", "property": "magnetic ground state among collinear orders", "method": {"name": "r²SCAN+U (U = 2.4 eV on Ni)", "program": "dft", "known_error": "On oxides and halides with a U in our tests, it told rightly whether a magnet has a net moment or is an antiferromagnet in 158 of 184, missed measured ordered moments by 0.3 μB on average, and gave an order to 10 of 11 that really have none. Its competing phases and elements may have used any of our builds. Put on one zero, their energies agreed within 0.13 meV per atom in nine of ten, but about one magnetic run in fifty ended in another state."}, "notes": ["The moments are spins alone, and a site's is that within a sphere whose radius is about 0.4 of its atom's shortest bond.", "The values with spin–orbit coupling rest on a further run, with no atom moved and the spins started along c. All the others leave it out.", "In our tests on oxides of divalent Mn or Ni, the gap in r²SCAN with a U was mostly too narrow, by up to 1.8 eV."], "caution": "Some of these results are doubtful; see the notes after them.", "values": {"magnetic_order": "antiferromagnetic", "kind_of_order_is_decided_in_this_method": true, "net_moment_μB_per_formula_unit": 0.0, "site_moments_μB": {"Ni": [1.72, -1.72]}, "with_spin_orbit": {"sizes_of_spin_moments_μB": {"Ni": 1.72}}, "without_it_on_the_same_k_points": {"sizes_of_spin_moments_μB": {"Ni": 1.72}}, "list_of_orders": [{"order": "the ground state's order (spins opposed in all of the Ni–Ni pairs at 3.20 Å and all at 5.79 Å)", "energy_meV_per_magnetic_atom": -3.0}, {"order": "spins opposed in all of the Ni–Ni pairs at 3.20 Å and half at 5.79 Å", "energy_meV_per_magnetic_atom": -2.6}, {"order": "spins opposed in half of the Ni–Ni pairs at 3.20 Å and all at 5.79 Å", "energy_meV_per_magnetic_atom": -2.5}, {"order": "spins opposed in all of the Ni–Ni pairs at 3.20 Å and none at 5.79 Å", "energy_meV_per_magnetic_atom": -2.2}, {"order": "parallel spins", "energy_meV_per_magnetic_atom": 0}]}, "structure": {"cell": {"a": 10.143, "b": 9.274, "c": 5.479, "beta": 108.16}, "sites": [["Hg", "4e", 0, 0.2178, 0.25], ["Ni", "4e", 0, 0.5888, 0.25], ["Ge", "8f", 0.2065, 0.0889, 0.7672], ["O", "8f", 0.1139, 0.425, 0.1263], ["O", "8f", 0.1278, 0.2527, 0.647], ["O", "8f", 0.1383, 0.0373, 0.0143]], "relaxed_in": "r²SCAN+U (U = 2.4 eV on Ni)", "starting_structure": "a calculated one from the Alexandria database"}, "ground_state": {"method": "r²SCAN+U", "program": "dft", "energy_above_hull_meV_per_atom": 30}, "notes_on_the_results": {"notes": ["By their coarse meshes of k-points, the list's energies can be several meV off.", "Spins are opposed in all of the Ni–Ni pairs at 3.20 Å. The spins form alternating (001) layers, 2.6 Å apart.", "This is the lowest state found from 11 collinear starts. The list's distances and energies, per Ni, are from rougher runs with fewer k-points, on the structure relaxed from parallel spins. With the full k-points, and relaxed only where that promised a gain, this state lies 3.0 meV per Ni below parallel spins. Relaxing this order promised next to no gain, so its structure is the one to which the parallel start relaxed. The list leaves out further states, from −2.1 up."]}}